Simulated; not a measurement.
{"formula": "Ba5P2OS", "space_group": "Cmc2_1", "property": "electric field gradients and quadrupole couplings", "method": {"name": "r²SCAN+rVV10", "program": "dft", "known_error": "In our tests on 74 crystals, 83 quadrupole couplings of various elements lay typically 10% from the measured ones, and within 25% four times in five, though small ones can be far off."}, "notes": ["The gradients are for atoms at rest. Vzz is the tensor's principal value of largest size. A coupling is the size of eQVzz/h, for the isotope's tabulated quadrupole moment Q (Stone, IAEA, INDC(NDS)-0833, 2021). A site's number counts its element's sites in the structure's order."], "caution": "The crystal's structure or ground state is in some doubt; see the notes after the results.", "structure": {"cell": {"a": 4.618, "b": 18.741, "c": 12.985}, "sites": [["Ba", "4a", 0, 0.0063, 0], ["Ba", "4a", 0, 0.1347, 0.2245], ["Ba", "4a", 0, 0.1723, 0.5819], ["Ba", "4a", 0, 0.2116, 0.9023], ["Ba", "4a", 0, 0.4626, 0.2554], ["P", "4a", 0, 0.3711, 0.5361], ["P", "4a", 0, 0.3881, 0.9124], ["O", "4a", 0, 0.041, 0.6771], ["S", "4a", 0, 0.2964, 0.2358]], "relaxed_in": "r²SCAN+rVV10", "starting_structure": "a calculated one from the Alexandria database"}, "values": {"sites": {"Ba1": {"Vzz_1e21_V_per_m2": 11.4, "asymmetry": 0.42, "isotope": "137Ba", "quadrupole_coupling_size_MHz": 65.2, "highest_NQR_line_MHz": 33.6}, "Ba2": {"Vzz_1e21_V_per_m2": 9.22, "asymmetry": 0.34, "isotope": "137Ba", "quadrupole_coupling_size_MHz": 52.6, "highest_NQR_line_MHz": 26.8}, "Ba3": {"Vzz_1e21_V_per_m2": 7.35, "asymmetry": 0.4, "isotope": "137Ba", "quadrupole_coupling_size_MHz": 41.9, "highest_NQR_line_MHz": 21.5}, "Ba4": {"Vzz_1e21_V_per_m2": 15.1, "asymmetry": 0.06, "isotope": "137Ba", "quadrupole_coupling_size_MHz": 86.0, "highest_NQR_line_MHz": 43.0}, "Ba5": {"Vzz_1e21_V_per_m2": 14.2, "asymmetry": 0.77, "isotope": "137Ba", "quadrupole_coupling_size_MHz": 80.8, "highest_NQR_line_MHz": 44.2}, "P1": {"Vzz_1e21_V_per_m2": -2.84, "asymmetry": 0.42}, "P2": {"Vzz_1e21_V_per_m2": -0.65, "asymmetry": 0.65}, "O": {"Vzz_1e21_V_per_m2": 1.99, "asymmetry": 0.41, "Vzz_axis": "at 81° to its shortest bond (to Ba)", "isotope": "17O", "quadrupole_coupling_size_MHz": 1.23, "highest_NQR_line_MHz": 0.358}, "S": {"Vzz_1e21_V_per_m2": -0.6, "asymmetry": 0.42, "isotope": "33S", "quadrupole_coupling_size_MHz": 1.01, "highest_NQR_line_MHz": 0.518}}}, "ground_state": {"method": "r²SCAN+rVV10", "program": "dft", "energy_above_hull_meV_per_atom": 49, "magnetic_order": "none"}, "notes_on_the_results": {"notes": ["By Löwdin's projections, O's p orbital along the axis of Vzz holds 1.64 electrons, and the two across it 1.66 each on average. These counts move charge from anions to cations, so they compare only between sites with like neighbours, and to about 0.03 electron. In our tests an imbalance of under 0.2 electron followed the gradient poorly.", "The remaining notes are on the crystal's structure and ground state.", "At its size, the gap in r²SCAN+rVV10 is typically 20 to 40% too narrow, by our tests, and can be under half the real one."]}, "run_times": {"this_property": ["r²SCAN+rVV10 single point with electric field gradients (18 atoms, 80 k-points): 22 s on 16 vCPUs (AMD EPYC).", "r²SCAN+rVV10 single point (18 atoms, 80 k-points): 41 s on 16 vCPUs (AMD EPYC).", "Together these used 17 vCPU-minutes."]}}